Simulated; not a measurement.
{"formula": "CsLuW2O8", "space_group": "P2/c", "property": "elastic stiffness", "method": {"name": "r²SCAN, from the stresses under strains of about 1% with the atoms relaxed, at 0 K", "program": "dft", "known_error": "In our tests of r²SCAN on semiconductors and insulators without moments, the bulk modulus was typically 6% from the measured one (167 crystals), and the shear modulus 4%, mostly too high (57)."}, "notes": ["The constants are the independent ones, in Voigt's notation, with x along a and y in the plane of a and b.", "The first three moduli are a polycrystal's, as Hill's means of Reuss's and Voigt's bounds, and they give the sound speeds and the Debye temperature. The hydrostatic bulk modulus is a single crystal's, in the limit of zero pressure. The minimum conductivity is Cahill's estimate of what vibrations alone would carry in the same solid fully disordered, at high temperature, and isn't the crystal's.", "An elastically stable crystal can still have unstable vibrations.", "The values leave out spin–orbit coupling.", "The remaining notes are on the crystal's structure and ground state.", "In a wide-gap oxide of Ti, V, Nb, Ta, Mo or W, the gap in r²SCAN is typically 0 to 15% below the measured edge of absorption, by our tests."], "caution": "Some of these results are doubtful; see the notes after them.", "values": {"bulk_modulus_GPa": 44.7, "shear_modulus_GPa": 31.0, "young_modulus_GPa": 75.4, "poisson_ratio": 0.22, "elastically_stable": true, "elastic_constants_GPa": {"C11": 50.1, "C12": 31.9, "C13": 7.4, "C22": 157, "C23": 41.2, "C33": 111, "C44": 50.7, "C55": 19.8, "C66": 24.8, "C15": -1.4, "C25": 1.7, "C35": -15.3, "C46": 1.9}, "density_g_per_cm3": 7.45, "hydrostatic_bulk_modulus_GPa": 36.1, "bulk_modulus_bounds_GPa": [36.1, 53.3], "shear_modulus_bounds_GPa": [27.0, 34.9], "universal_anisotropy_index": 1.9, "bulk_over_shear_modulus": 1.44, "young_moduli_along_x_y_z_GPa": [43.4, 121, 88.0], "linear_compressibilities_along_x_y_z_per_TPa": [18.8, 0.16, 8.77], "longitudinal_sound_speed_km_per_s": 3.4, "transverse_sound_speed_km_per_s": 2.04, "mean_sound_speed_km_per_s": 2.26, "debye_temperature_K": 273, "minimum_lattice_thermal_conductivity_W_per_m_K": 0.69}, "structure": {"cell": {"a": 9.58, "b": 5.103, "c": 7.36, "beta": 95.17}, "sites": [["Cs", "2e", 0, 0.0868, 0.25], ["Lu", "2f", 0.5, 0.0211, 0.25], ["W", "4g", 0.3121, 0.482, 0.4987], ["O", "4g", 0.145, 0.3913, 0.9573], ["O", "4g", 0.2959, 0.183, 0.6224], ["O", "4g", 0.3346, 0.3442, 0.2662], ["O", "4g", 0.4496, 0.2535, 0.9754]], "relaxed_in": "r²SCAN", "starting_structure": "a measured one from the Crystallography Open Database"}, "ground_state": {"method": "r²SCAN", "program": "dft", "energy_above_hull_meV_per_atom": 0, "magnetic_order": "none"}, "notes_on_the_results": {"notes": ["The crystal is so anisotropic that its polycrystal's bulk modulus, and what follows from that, is only a rough guide."]}, "run_times": {"this_property": ["r²SCAN relaxation in a fixed cell for the elastic constants, 9 runs (24 atoms, 60 k-points): from 9 s (1 step) to 34 s (6 steps) on 16 vCPUs, summing to 4.0 min."]}}